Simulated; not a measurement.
{"formula": "NiPd2Sb2", "space_group": "Ibam", "property": "band gap", "method": {"name": "HSE06, without phonons or spin–orbit coupling, but for the values that name the coupling", "program": "dft", "known_error": "In our tests HSE06 closed several narrow gaps, of up to 0.3 eV, and an optical one of 0.75 eV. A zero can also be false where the real crystal has a lower symmetry."}, "values": {"band_gap_eV": 0.0, "band_gap_with_spin_orbit_eV": 0.0}, "structure": {"cell": {"a": 6.345, "b": 11.024, "c": 5.1}, "sites": [["Ni", "4a", 0, 0, 0.25], ["Pd", "8j", 0.139, 0.3965, 0], ["Sb", "8j", 0.2245, 0.1484, 0]], "relaxed_in": "r²SCAN", "starting_structure": "a calculated one from the Alexandria database"}, "ground_state": {"method": "r²SCAN", "program": "dft", "energy_above_hull_meV_per_atom": 1, "band_gap_eV": 0.0, "band_gap_with_spin_orbit_eV": 0.0, "magnetic_order": "none"}, "notes_on_the_results": {"notes": ["When HSE06 is made self-consistent with spin–orbit coupling, there is still no gap."]}, "run_times": {"this_property": ["HSE06 single point with band energies (10 atoms, 135 k-points, bands at 9 k-points): 28 s on 16 vCPUs (AMD EPYC 9R45).", "r²SCAN+SOC single point with band energies (10 atoms, 147 k-points, with a search for the band edges over many further k-points): 38 s on 16 vCPUs (AMD EPYC).", "HSE06+SOC single point with band energies (10 atoms, 135 k-points, bands at 4 k-points): 4.0 min on 32 vCPUs (AMD EPYC).", "Together these used 2.4 vCPU-hours."]}}